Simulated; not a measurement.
{"series": "Al(N(CH3)2)3* + CuI* → Al(N(CH3)2)3I* + Cu*, on the clean faces of conductors", "what_changes": "the face", "about": "These values are gathered from the members' own records, and the series may have further members that aren't given here. A pair of members is compared in the methods that have both. The methods disagree on it if two put it in opposite orders, each by more than any stated margin, and it's otherwise too close to tell if one is within that margin. Signs are counted likewise. A percentage is null where the mean size is within the margin. Agreement between methods doesn't show that they're right.", "quantities": [{"quantity": "the reaction's energy, in eV", "methods_and_checks": ["Plane-wave PAW DFT. rev-vdW-DF2 made the structures and vibrations, from starts that learned potentials proposed, and r²SCAN+rVV10, optB88-vdW and RPBE are single points on those structures. optB88-vdW is close kin to rev-vdW-DF2, so their agreement shows little, and RPBE has no dispersion, so it binds large fragments too weakly. A star marks what is adsorbed. Each fragment is alone in its cell on a clean face, where a film that grows is crowded and rough. Energies are electronic, with no zero-point energy unless they say so. Against 9 binding energies of H, O and small molecules on Ru, Rh and Ir, derived from measurements, the mean absolute error was 0.33 eV (29% of the mean size) in rev-vdW-DF2, 0.49 (43%) in r²SCAN+rVV10, 0.33 (29%) in optB88-vdW and 0.29 (25%) in RPBE. In rev-vdW-DF2, all of them were too strong. RPBE's error is mostly that of NH₃ and two alkanes, which it binds too weakly or not at all. In rev-vdW-DF2, 7 differences between them of over 0.2 eV (0.61 on average) were 25% off, and 100% had the right sign. So rev-vdW-DF2 missed our pass mark (0.2 eV and 25%, with differences under 50% off and 85% right in sign). Trends between faces are barely tested. No measured case had a halogen, a precursor or a large ligand, or was on Mo or a compound. In all 26 whole reactions that were checked against tabulated enthalpies (of metal halides, carbonyls and RuO₄), all four methods put the way from the gaseous precursor to the film too far uphill, by a mean 1.6 to 1.9 eV a molecule (47% to 57% of the mean size). Their spread doesn't show this error, and how it's shared among the steps is unknown."], "members": [{"member": "η₂-CuAl(001)", "rev-vdW-DF2": 0.34, "r²SCAN+rVV10": 0.41, "optB88-vdW": 0.27, "RPBE": 0.76}, {"member": "θ-CuAl₂(001)", "note": "Cu* moves distant atoms of the slab by up to 0.63 Å, so its energy may include a change of the face itself.", "rev-vdW-DF2": 0.1, "r²SCAN+rVV10": -0.02, "optB88-vdW": 0.05, "RPBE": 0.56}, {"member": "θ-CuAl₂(101)", "rev-vdW-DF2": 0.28, "r²SCAN+rVV10": 0.38, "optB88-vdW": 0.25, "RPBE": 0.55}], "agreement": {"margin": 0.05, "all methods but RPBE": {"on_each_member's_sign": {"agree": 2, "disagree": 0, "too_close_to_tell": 1}, "on_each_pair's_order": {"agree": 2, "disagree": 0, "too_close_to_tell": 1}}, "all methods": {"on_each_member's_sign": {"agree": 2, "disagree": 0, "too_close_to_tell": 1}, "on_each_pair's_order": {"agree": 1, "disagree": 0, "too_close_to_tell": 2}}, "r²SCAN+rVV10 against rev-vdW-DF2": {"on_each_member's_sign": {"agree": 2, "disagree": 0, "too_close_to_tell": 1}, "on_each_pair's_order": {"agree": 2, "disagree": 0, "too_close_to_tell": 1}, "mean_difference": 0.0167, "mean_absolute_difference_as_percent_of_the_mean_size": 40.3, "mean_absolute_difference_in_changes_between_members_as_percent_of_their_mean_size": 91.7}, "optB88-vdW against rev-vdW-DF2": {"on_each_member's_sign": {"agree": 2, "disagree": 0, "too_close_to_tell": 1}, "on_each_pair's_order": {"agree": 2, "disagree": 0, "too_close_to_tell": 1}, "mean_difference": -0.05, "mean_absolute_difference_as_percent_of_the_mean_size": 20.8, "mean_absolute_difference_in_changes_between_members_as_percent_of_their_mean_size": 16.7}, "RPBE against rev-vdW-DF2": {"on_each_member's_sign": {"agree": 3, "disagree": 0}, "on_each_pair's_order": {"agree": 2, "disagree": 0, "too_close_to_tell": 1}, "mean_difference": 0.383, "mean_absolute_difference_as_percent_of_the_mean_size": 159.7, "mean_absolute_difference_in_changes_between_members_as_percent_of_their_mean_size": 79.2}}}, {"quantity": "the barrier, as the rise from the reactants to the highest of them, the top and the products, in eV", "methods_and_checks": ["Plane-wave PAW DFT. rev-vdW-DF2 made the structures and vibrations, from starts that learned potentials proposed, and r²SCAN+rVV10, optB88-vdW and RPBE are single points on those structures. optB88-vdW is close kin to rev-vdW-DF2, so their agreement shows little, and RPBE has no dispersion, so it binds large fragments too weakly. A star marks what is adsorbed. Each fragment is alone in its cell on a clean face, where a film that grows is crowded and rough. Energies are electronic, with no zero-point energy unless they say so. Against 15 barriers of small molecules on Ru, Rh, Ir and NiAl, derived from measurements (three are those of functionals that match molecular beams, one of them RPBE), the mean absolute error was 0.41 eV (46% of the mean size) in rev-vdW-DF2, 0.50 (55%) in r²SCAN+rVV10, 0.35 (39%) in optB88-vdW and 0.16 (18%) in RPBE. On average rev-vdW-DF2 put the 7 from the gas 0.56 eV (77%) too low, the 5 splittings on the surface 0.29 eV (31%) too low and the 3 recombinations 0.28 eV (22%) too high. In rev-vdW-DF2, 29 differences between them of over 0.2 eV (0.87 on average) were 58% off, and 86% had the right sign. So rev-vdW-DF2 missed our pass mark (0.2 eV and 25%, with differences under 50% off and 85% right in sign). RPBE met it. Trends between faces are barely tested. No measured case had a halogen, a precursor or a large ligand, or was on Mo or a silicide. In all 26 whole reactions that were checked against tabulated enthalpies (of metal halides, carbonyls and RuO₄), all four methods put the way from the gaseous precursor to the film too far uphill, by a mean 1.6 to 1.9 eV a molecule (47% to 57% of the mean size). Their spread doesn't show this error, and how it's shared among the steps is unknown."], "members": [{"member": "η₂-CuAl(001)", "rev-vdW-DF2": 1.2, "r²SCAN+rVV10": 1.34, "optB88-vdW": 1.16, "RPBE": 1.35}, {"member": "θ-CuAl₂(001)", "note": "Cu* moves distant atoms of the slab by up to 0.63 Å, so its energy may include a change of the face itself. ", "r²SCAN+rVV10": 1.52, "optB88-vdW": 1.24, "RPBE": 1.43}, {"member": "θ-CuAl₂(101)", "note": "On the lowest proposed path DFT couldn't converge this step's saddle, so the barrier is only an estimate, which may be too high or too low. ", "rev-vdW-DF2": 1.2, "r²SCAN+rVV10": 1.43, "optB88-vdW": 1.1, "RPBE": 1.31}]}]}